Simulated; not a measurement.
{"material": "Cmcm BaPd(111) on P2₁/m Ir₄Si₅(001)", "family": "joints between two conductors", "design": {"substrate": "Ir4Si5", "film": "BaPd", "fit": 1}, "method": "One abrupt interface between two stoichiometric slabs in vacuum, at 0 K, with the film strained to the substrate. Indices are on the axes of each space group's standard setting. Each crystal was relaxed beforehand in r²SCAN+rVV10 in VASP. The learned potential PET-MAD ranked its faces and endings, and with D3 chose the arrangement, and but for magnetic metals and some other magnets set the film's thinning and inner displacements and each slab's far face, which DFT holds as they are. r²SCAN+rVV10 in our DFT code (PAW, 480 eV, dipole correction) relaxed up to 6 Å on each side of the interface, and the same atoms of each slab alone, for up to three pairs of endings. The values are those of the pair with the highest work of separation less the cost of its two cuts, which is the potential's less what the bare slabs gain in DFT.", "check_against_measurements": {"summary": "The works were compared with published values for 30 pairs. The 6 pairs of solid elements, whose values rest on estimated surface energies, were 0.27 J/m² off (root mean square), but the 24 of a metal on a carbide, nitride or boride, mostly measured as liquid drops and then raised by 28% (the median by which the solid metals' calculated surface energies exceed their liquids' measured surface tensions), were 1.3 J/m² too high on average, and their differences hardly beat predicting none (1.15 against 1.26 J/m²). The work functions of 41 faces, nearly all of elements, were 0.31 eV off, and 0.11 eV too low on average. Works between other compounds, and the distance, are unchecked. About a fifth of the library was added after this comparison: most of its magnets, ordered alloys and semimetals, every crystal of over 24 atoms, and those with Pr, Nd or a noble gas.", "properties": {"work of separation": {"bar": "missed, with an error in a change of 1.18 J/m², against a bar of 0.45 and 1.44 for predicting no change", "least_change_taken_as_resolved": "1.45 J/m²"}, "contact potential": {"bar": "missed, with an error in a change of 0.41 eV, against a bar of 0.30 and 0.82 for predicting no change", "least_change_taken_as_resolved": "0.45 eV"}}}, "warnings": ["Nothing tests how far the two crystals would react in time, or whether this interface could be grown. Other faces, endings or oxygen contents can give very different values."], "caution": "Some of these results are doubtful; see the notes after them.", "substrate": {"formula": "Ir4Si5", "space_group": "P2_1/m", "lattice_lengths_A": [5.893, 3.611, 12.346], "face": "(001)", "cells_in_the_ending": 1, "outer_planes_before_relaxing": "Si, Si at 1.0 Å, Ir₂ at 1.6 Å, Si at 2.7 Å", "on_the_relaxed_bare_face": "each element's outermost atom lies at a depth of 0.0 Å for Si and 1.4 Å for Ir", "bare_work_function_eV": 4.35}, "film": {"formula": "BaPd", "space_group": "Cmcm", "lattice_lengths_A": [4.395, 11.812, 4.611], "face": "(111)", "cells_in_the_ending": 1, "outer_planes_before_relaxing": "BaPd, BaPd at 1.0 Å", "on_the_relaxed_bare_face": "each element's outermost atom lies at a depth of 0.0 Å for Ba and 0.3 Å for Pd", "note": "The lattice lengths are the unstrained crystal's, and the bare levels the strained film's.", "bare_work_function_eV": 2.59}, "fit": "4 cells of BaPd(111) on 7 of Ir₄Si₅(001), with [10-1] along [2-10], in 149.0 Å² and 190 atoms; the film is strained by +0.0% and −4.4% in the plane and +2.7% along its normal", "values": {"work_of_separation_J_per_m2": 2.24, "shortest_distance_across_A": 2.32, "contact_potential_eV": -1.76}, "standard_errors": {"work_of_separation_J_per_m2": 0.02, "contact_potential_eV": 0.25, "shortest_distance_across_A": 0.02}, "definitions": {"work_of_separation_J_per_m2": "The energy to part the interface into two relaxed slabs, with the film still strained.", "shortest_distance_across_A": "The shortest distance between an atom of the substrate and one of the film.", "contact_potential_eV": "The film's work function less the substrate's, on the bare faces that join.", "standard_errors": "Rough allowances for tied endings, a field in a slab, charge in r²SCAN's bands or a semimetal's gap on the k-mesh. They aren't statistical, and leave out the method's own error."}, "search": ["the learned potential PET-MAD, with D3's dispersion, relaxed 96 placings of 3 pairs of endings, and has a work of separation of 2.41 J/m² for this one", "Ir₄Si₅ ends, before relaxing and in one cell of its face, in Si, Si at 1.0 Å, Ir₂ at 1.6 Å, Si at 2.7 Å", "BaPd ends, before relaxing and in one cell of its face, in BaPd, BaPd at 1.0 Å"], "other_endings": ["in the same DFT with Ir₄Si₅ ending in Si, Ir at 0.3 Å, Ir at 1.5 Å, Si at 1.9 Å, which ranks 0.04 J/m² behind: contact potential −2.26 eV and work of separation 2.21 J/m², with a bare work function of 4.85 eV for Ir₄Si₅ and Pd–Si nearest across (its joined cell's furthest atom, of Si, moved 2.23 Å; less sure, for a rearranged joined cell and a rearranged bare slab)", "in the same DFT with Ir₄Si₅ ending in Ir, Si at 0.3 Å, Si at 1.1 Å, Si at 2.1 Å, which ranks 0.46 J/m² behind: contact potential −2.53 eV and work of separation 1.93 J/m², with a bare work function of 5.11 eV for Ir₄Si₅ and Pd–Si nearest across (its joined cell's furthest atom, of Pd, moved 1.61 Å; less sure, for a rearranged joined cell)", "another pair of endings ties with the first, in this ranking or in the potential's alone, so its values could have come first"], "bonding": "shortest distance across 2.32 Å (Pd–Si, the film's atom first); contacts within 1.17 times their covalent radii and 0.7 Å of both atoms' shortest: Pd–Si 11.4 per nm² at 2.32–2.55 Å, Pd–Ir 5.4 per nm² at 2.77–2.95 Å, Ba–Si 4.0 per nm² at 3.15–3.62 Å, Ba–Ir 3.4 per nm² at 3.57–3.90 Å", "structure": {"cell_A": [[3.611, 11.786, 0.0], [-10.834, 5.893, 0.0], [0.0, 0.0, 38.4]], "symbols": "Si Ir Ir Si Si Si Ir Ir Si Si Ir Ir Si Si Ir Ir Si Si Si Ir Ir Si Si Si Ir Ir Si Si Ir Ir Si Si Ir Ir Si Si Si Ir Ir Si Si Si Ir Ir Si Si Ir Ir Si Si Ir Ir Si Si Si Ir Ir Si Si Si Ir Ir Si Si Ir Ir Si Si Ir Ir Si Si Si Ir Ir Si Si Si Ir Ir Si Si Ir Ir Si Si Ir Ir Si Si Si Ir Ir Si Si Si Ir Ir Si Si Ir Ir Si Si Ir Ir Si Si Si Ir Ir Si Si Si Ir Ir Si Si Ir Ir Si Si Ir Ir Si Si Pd Ba Ba Pd Pd Ba Ba Pd Pd Ba Ba Pd Pd Ba Ba Pd Pd Ba Ba Pd Pd Ba Ba Pd Pd Ba Ba Pd Pd Ba Ba Pd Pd Ba Ba Pd Pd Ba Ba Pd Pd Ba Ba Pd Pd Ba Ba Pd Pd Ba Ba Pd Pd Ba Ba Pd Pd Ba Ba Pd Pd Ba Ba Pd", "substrate_atoms": 126, "positions_from_the_learned_potential_A": [[-4.51, 6.39, 7.64], [-6.32, 10.85, 8.0], [-4.52, 8.35, 9.07], [-6.32, 6.82, 9.41], [-6.32, 10.03, 10.17], [-4.51, 7.34, 11.18], [-6.32, 6.02, 11.75], [-4.52, 9.6, 11.79], [-6.32, 8.31, 12.86], [-4.51, 11.18, 13.63], [-6.3, 6.58, 14.52], [-4.5, 8.93, 14.57], [-6.32, 10.17, 15.43], [-4.51, 7.23, 16.34], [-6.44, 5.96, 17.2], [-4.48, 9.5, 17.36], [-6.36, 8.34, 18.1], [-4.37, 11.51, 18.91], [-4.51, 12.28, 7.64], [-6.32, 16.75, 8.0], [-4.52, 14.24, 9.07], [-6.32, 12.71, 9.41], [-6.32, 15.93, 10.17], [-4.51, 13.23, 11.18], [-6.32, 11.91, 11.75], [-4.52, 15.49, 11.79], [-6.32, 14.2, 12.86], [-8.11, 5.32, 13.62], [-6.32, 12.46, 14.52], [-4.49, 14.83, 14.52], [-6.33, 16.09, 15.38], [-4.52, 13.14, 16.19], [-6.22, 11.75, 17.21], [-4.69, 15.38, 17.27], [-6.31, 13.94, 18.07], [-8.1, 5.34, 18.82], [-0.9, 6.39, 7.64], [-2.71, 10.85, 8.0], [-0.9, 8.35, 9.07], [-2.71, 6.82, 9.41], [-2.71, 10.03, 10.17], [-0.9, 7.34, 11.18], [-2.71, 6.02, 11.75], [-0.9, 9.6, 11.79], [-2.71, 8.31, 12.86], [-0.88, 11.21, 13.62], [-2.73, 6.58, 14.59], [-0.89, 8.95, 14.47], [-2.71, 10.23, 15.41], [-0.92, 7.33, 16.22], [-2.57, 5.95, 17.42], [-0.93, 9.6, 17.13], [-2.65, 8.22, 17.92], [0.19, 10.18, 19.23], [-0.9, 12.28, 7.64], [-6.32, 4.96, 8.0], [-0.9, 14.24, 9.07], [-2.71, 12.71, 9.41], [-6.32, 4.14, 10.17], [-0.9, 13.23, 11.18], [-2.71, 11.91, 11.75], [-4.52, 3.71, 11.79], [-2.71, 14.2, 12.86], [-4.51, 5.29, 13.64], [-2.69, 12.47, 14.51], [-4.49, 3.04, 14.56], [-6.31, 4.32, 15.44], [-0.9, 13.09, 16.29], [-2.76, 11.89, 17.22], [-4.56, 3.61, 17.28], [-2.82, 14.17, 17.83], [-4.64, 5.58, 18.67], [-8.13, 6.39, 7.64], [0.9, 4.96, 8.0], [-8.13, 8.35, 9.07], [-9.93, 6.82, 9.41], [0.9, 4.14, 10.17], [-8.12, 7.34, 11.18], [-9.93, 6.02, 11.75], [-8.13, 9.6, 11.79], [-9.93, 8.31, 12.86], [-8.14, 11.2, 13.62], [-9.95, 6.56, 14.49], [-8.16, 8.96, 14.51], [0.86, 4.34, 15.52], [-8.1, 7.39, 16.24], [-9.78, 5.96, 17.14], [-8.2, 9.6, 17.27], [-9.93, 8.2, 18.03], [-8.12, 11.55, 18.6], [-8.13, 12.28, 7.64], [0.9, 10.85, 8.0], [-8.13, 14.24, 9.07], [0.9, 6.82, 9.41], [0.9, 10.03, 10.17], [-8.12, 13.23, 11.18], [0.9, 6.02, 11.75], [2.71, 9.6, 11.79], [0.9, 8.31, 12.86], [2.7, 11.18, 13.62], [0.9, 6.58, 14.59], [2.68, 8.91, 14.53], [0.92, 10.22, 15.47], [-8.12, 13.07, 16.25], [0.71, 6.03, 17.43], [2.9, 9.49, 17.26], [0.95, 8.34, 17.88], [2.87, 11.42, 18.64], [-0.9, 0.5, 7.64], [-2.71, 4.96, 8.0], [-0.9, 2.45, 9.07], [0.9, 12.71, 9.41], [-2.71, 4.14, 10.17], [-0.9, 1.44, 11.18], [0.9, 11.91, 11.75], [-0.9, 3.71, 11.79], [-2.71, 2.41, 12.86], [-0.92, 5.29, 13.66], [0.92, 12.47, 14.6], [-0.91, 3.04, 14.55], [-2.69, 4.33, 15.51], [-0.88, 1.31, 16.3], [0.9, 11.78, 17.41], [-0.92, 3.57, 17.29], [-2.75, 2.27, 17.98], [-0.89, 5.14, 19.07], [-8.11, 13.38, 30.46], [-6.58, 16.17, 30.76], [0.36, 9.56, 29.97], [1.97, 12.32, 29.7], [2.63, 10.36, 27.79], [-8.35, 13.11, 27.43], [-5.05, 15.43, 26.85], [0.24, 9.34, 26.61], [0.91, 7.6, 24.5], [2.52, 10.3, 24.46], [-6.76, 12.52, 23.67], [-5.01, 15.14, 23.42], [0.69, 10.58, 21.5], [0.89, 7.41, 21.02], [-6.75, 15.42, 20.82], [-6.45, 12.38, 19.97], [-9.91, 7.49, 30.46], [-8.38, 10.27, 30.76], [-1.44, 3.66, 29.97], [0.16, 6.43, 29.7], [0.83, 4.47, 27.79], [-10.16, 7.21, 27.43], [-6.85, 9.54, 26.85], [-1.56, 3.45, 26.61], [-0.95, 1.66, 24.5], [0.67, 4.37, 24.5], [-8.54, 6.57, 23.34], [-7.18, 9.4, 23.76], [-1.03, 4.91, 21.44], [-1.44, 1.67, 21.16], [-8.88, 9.51, 20.8], [-9.71, 6.61, 19.88], [-2.69, 10.44, 30.46], [-1.16, 13.22, 30.76], [-5.06, 12.5, 29.97], [-3.45, 15.27, 29.7], [-2.78, 13.31, 27.79], [-2.94, 10.16, 27.43], [0.37, 12.48, 26.85], [-5.17, 12.29, 26.61], [-4.56, 10.33, 24.55], [-2.87, 13.09, 24.43], [-1.43, 9.66, 23.56], [0.22, 12.41, 23.5], [-4.38, 13.08, 21.53], [-5.25, 9.78, 21.33], [-1.34, 12.74, 20.31], [-2.4, 10.01, 19.43], [-4.5, 4.54, 30.46], [-2.97, 7.33, 30.76], [-6.86, 6.61, 29.97], [-5.26, 9.38, 29.7], [-4.59, 7.41, 27.79], [-4.74, 4.27, 27.43], [-1.43, 6.59, 26.85], [-6.98, 6.4, 26.61], [-6.36, 4.52, 24.54], [-4.79, 7.23, 24.52], [-3.2, 3.77, 23.68], [-1.47, 6.54, 23.59], [-6.5, 6.8, 19.92], [-6.32, 3.99, 21.11], [-3.09, 7.1, 20.91], [-3.06, 4.0, 19.62]], "relaxed_positions_A": [[-4.51, 6.39, 7.64], [-6.32, 10.85, 8.0], [-4.52, 8.35, 9.07], [-6.32, 6.82, 9.41], [-6.32, 10.03, 10.17], [-4.51, 7.34, 11.18], [-6.32, 6.02, 11.75], [-4.52, 9.6, 11.79], [-6.32, 8.31, 12.86], [-4.5, 11.19, 13.64], [-6.3, 6.6, 14.52], [-4.49, 8.94, 14.57], [-6.32, 10.19, 15.43], [-4.53, 7.25, 16.3], [-6.4, 5.96, 17.21], [-4.5, 9.5, 17.35], [-6.33, 8.28, 18.11], [-4.37, 11.48, 18.86], [-4.51, 12.28, 7.64], [-6.32, 16.75, 8.0], [-4.52, 14.24, 9.07], [-6.32, 12.71, 9.41], [-6.32, 15.93, 10.17], [-4.51, 13.23, 11.18], [-6.32, 11.91, 11.75], [-4.52, 15.49, 11.79], [-6.32, 14.2, 12.86], [-8.12, 5.31, 13.64], [-6.3, 12.47, 14.51], [-4.49, 14.83, 14.54], [-6.34, 16.09, 15.39], [-4.48, 13.14, 16.2], [-6.25, 11.8, 17.2], [-4.6, 15.38, 17.29], [-6.3, 14.01, 17.97], [-8.13, 5.42, 18.79], [-0.9, 6.39, 7.64], [-2.71, 10.85, 8.0], [-0.9, 8.35, 9.07], [-2.71, 6.82, 9.41], [-2.71, 10.03, 10.17], [-0.9, 7.34, 11.18], [-2.71, 6.02, 11.75], [-0.9, 9.6, 11.79], [-2.71, 8.31, 12.86], [-0.87, 11.18, 13.64], [-2.71, 6.58, 14.58], [-0.89, 8.92, 14.49], [-2.69, 10.24, 15.43], [-0.91, 7.28, 16.23], [-2.62, 5.94, 17.42], [-0.92, 9.52, 17.16], [-2.69, 8.2, 17.9], [0.05, 10.15, 19.29], [-0.9, 12.28, 7.64], [-6.32, 4.96, 8.0], [-0.9, 14.24, 9.07], [-2.71, 12.71, 9.41], [-6.32, 4.14, 10.17], [-0.9, 13.23, 11.18], [-2.71, 11.91, 11.75], [-4.52, 3.71, 11.79], [-2.71, 14.2, 12.86], [-4.5, 5.3, 13.65], [-2.66, 12.48, 14.51], [-4.49, 3.05, 14.56], [-6.31, 4.34, 15.43], [-0.9, 13.13, 16.27], [-2.71, 11.9, 17.23], [-4.54, 3.6, 17.29], [-2.78, 14.15, 17.88], [-4.65, 5.56, 18.72], [-8.13, 6.39, 7.64], [0.9, 4.96, 8.0], [-8.13, 8.35, 9.07], [-9.93, 6.82, 9.41], [0.9, 4.14, 10.17], [-8.12, 7.34, 11.18], [-9.93, 6.02, 11.75], [-8.13, 9.6, 11.79], [-9.93, 8.31, 12.86], [-8.13, 11.19, 13.65], [-9.95, 6.57, 14.49], [-8.16, 8.96, 14.55], [0.86, 4.33, 15.55], [-8.14, 7.33, 16.25], [-9.87, 5.93, 17.16], [-8.15, 9.53, 17.34], [-9.94, 8.17, 18.01], [-8.09, 11.49, 18.67], [-8.13, 12.28, 7.64], [0.9, 10.85, 8.0], [-8.13, 14.24, 9.07], [0.9, 6.82, 9.41], [0.9, 10.03, 10.17], [-8.12, 13.23, 11.18], [0.9, 6.02, 11.75], [2.71, 9.6, 11.79], [0.9, 8.31, 12.86], [2.69, 11.17, 13.65], [0.91, 6.57, 14.59], [2.67, 8.91, 14.54], [0.9, 10.23, 15.49], [-8.14, 13.09, 16.25], [0.76, 5.97, 17.47], [2.8, 9.47, 17.27], [0.94, 8.27, 17.96], [2.78, 11.42, 18.67], [-0.9, 0.5, 7.64], [-2.71, 4.96, 8.0], [-0.9, 2.45, 9.07], [0.9, 12.71, 9.41], [-2.71, 4.14, 10.17], [-0.9, 1.44, 11.18], [0.9, 11.91, 11.75], [-0.9, 3.71, 11.79], [-2.71, 2.41, 12.86], [-0.9, 5.28, 13.67], [0.91, 12.47, 14.59], [-0.92, 3.03, 14.57], [-2.69, 4.35, 15.51], [-0.95, 1.3, 16.3], [0.79, 11.77, 17.47], [-0.94, 3.54, 17.33], [-2.77, 2.25, 18.02], [-0.9, 5.17, 19.06], [-8.19, 13.37, 30.55], [-6.66, 16.15, 30.84], [0.28, 9.55, 30.05], [1.89, 12.31, 29.79], [2.55, 10.35, 27.88], [-8.43, 13.1, 27.52], [-5.13, 15.42, 26.93], [0.16, 9.33, 26.69], [0.9, 7.58, 24.58], [2.49, 10.29, 24.53], [-6.8, 12.52, 23.81], [-5.09, 15.19, 23.56], [0.71, 10.58, 21.51], [0.88, 7.38, 21.1], [-6.72, 15.4, 20.81], [-6.36, 12.4, 19.95], [-9.99, 7.48, 30.55], [-8.46, 10.26, 30.84], [-1.52, 3.65, 30.05], [0.08, 6.42, 29.79], [0.75, 4.46, 27.88], [-10.24, 7.2, 27.52], [-6.93, 9.52, 26.93], [-1.64, 3.44, 26.69], [-0.98, 1.64, 24.6], [0.65, 4.36, 24.6], [-8.61, 6.56, 23.49], [-7.22, 9.41, 23.79], [-1.05, 4.96, 21.44], [-1.5, 1.68, 21.25], [-8.97, 9.44, 20.84], [-9.79, 6.58, 19.92], [-2.77, 10.42, 30.55], [-1.24, 13.21, 30.84], [-5.14, 12.49, 30.05], [-3.53, 15.26, 29.79], [-2.87, 13.3, 27.88], [-3.02, 10.15, 27.52], [0.29, 12.47, 26.93], [-5.26, 12.28, 26.69], [-4.58, 10.34, 24.63], [-2.93, 13.11, 24.53], [-1.43, 9.63, 23.65], [0.2, 12.37, 23.56], [-4.44, 13.17, 21.67], [-5.32, 9.87, 21.39], [-1.41, 12.72, 20.46], [-2.48, 10.0, 19.39], [-4.58, 4.53, 30.55], [-3.05, 7.31, 30.84], [-6.94, 6.6, 30.05], [-5.34, 9.36, 29.79], [-4.67, 7.4, 27.88], [-4.82, 4.26, 27.52], [-1.52, 6.58, 26.93], [-7.06, 6.38, 26.69], [-6.37, 4.51, 24.6], [-4.84, 7.25, 24.59], [-3.26, 3.77, 23.77], [-1.5, 6.51, 23.64], [-6.45, 6.78, 19.95], [-6.44, 4.02, 21.1], [-3.1, 7.15, 20.95], [-3.04, 4.02, 19.61]], "largest_force_eV_per_A": 0.054}, "notes_on_the_results": {"warnings": ["The joined cell has rearranged, moving an atom of Si in Ir₄Si₅ by 1.6 Å and an atom of Pd in BaPd by 1.7 Å, and another search could end elsewhere."]}, "run_times": ["structure search with the learned potential PET-MAD and D3 (190 atoms): 662 s on 16 vCPUs (AMD EPYC).", "r²SCAN+rVV10 relaxation of a slab in our DFT code, 7 runs (64 to 190 atoms): 62 to 1,019 s each on 16 vCPUs (AMD EPYC, Intel Xeon).", "r²SCAN+rVV10 single point of a slab in our DFT code, 3 runs (190 atoms): 416 to 529 s each on 60 vCPUs (Intel Xeon).", "r²SCAN+rVV10 single point of a slab in our DFT code, 4 runs (64 to 126 atoms): 142 to 291 s each on 16 vCPUs (AMD EPYC, Intel Xeon)."]}